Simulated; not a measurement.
{"formula": "BaCaAu2P2", "space_group": "P-3m1", "property": "plasma frequency and Fermi velocity", "method": {"name": "r²SCAN", "program": "The DFT code and BoltzTraP2 26.3.1", "known_error": "In our tests on 28 metals, its plasma frequencies missed the measured ones by 13% in the median and were mostly too high, most of all in the magnets Fe and FeSn, at 1.7 and 2.6 times the measured."}, "notes": ["BoltzTraP2 interpolated the bands from 1344 irreducible k-points. The sums over the Fermi surface are at 300 K, without spin–orbit coupling. The plasma frequency is Drude's, unscreened. All electrons are taken to have one mean free path λ, which isn't calculated. Correlations that make electrons heavier are left out."], "caution": "Some of these results are doubtful; see the notes after them.", "structure": {"cell": {"a": 4.346, "c": 8.486}, "sites": [["Ba", "1a", 0, 0, 0], ["Ca", "1b", 0, 0, 0.5], ["Au", "2d", "1/3", "2/3", 0.2792], ["P", "2d", "1/3", "2/3", 0.7315]], "relaxed_in": "r²SCAN", "starting_structure": "a calculated one from the Open Quantum Materials Database"}, "values": {"plasma_frequency_eV": 1.05, "rms_fermi_velocity_1e5_m_per_s": 3.43, "resistivity_times_mean_free_path_1e-16_ohm_m2": 180, "lowest_plasma_frequency_eV": 0.63, "highest_plasma_frequency_eV": 1.21, "resistivity_times_mean_free_path_along_best_axis_1e-16_ohm_m2": 150, "resistivity_times_mean_free_path_along_worst_axis_1e-16_ohm_m2": 303}, "ground_state": {"method": "r²SCAN", "program": "dft", "energy_above_hull_meV_per_atom": 0, "magnetic_order": "none"}, "notes_on_the_results": {"notes": ["The plasma frequency is 1.21 eV in the ab plane and 0.63 along c, with a root mean square of 1.05. On their own k-mesh, these sums have 0.083 states per eV and atom at the Fermi level.", "The resistivity times λ is 150 × 10⁻¹⁶ Ω m² in the ab plane and 303 along c, with a harmonic mean of 180.", "In this method it has few carriers, whose number rests on a slight overlap of the bands, so these figures are only rough."]}, "run_times": {"this_property": ["r²SCAN single point with band energies, 2 runs (6 atoms, 405 k-points): 11 s (bands at 69 k-points) and 13 s (bands at 192 k-points) on 4 vCPUs (AMD EPYC).", "r²SCAN single point with band energies, 5 runs (6 atoms, 405 k-points): from 7 s (bands at 444 k-points) to 16 s (bands at 1,344 k-points) on 16 vCPUs (AMD EPYC), summing to 49 s.", "BoltzTraP2, band interpolation and Boltzmann transport, 4 runs (6 atoms, 6 bands): from 4 s (192 irreducible k-points) to 16 s (1,344 irreducible k-points) on 4 vCPUs (Intel Xeon), summing to 35 s.", "Together these used 17 vCPU-minutes."]}}